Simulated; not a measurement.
{"formula": "Bi4GeTe7", "space_group": "P-3m1", "property": "infrared spectrum", "method": {"name": "r²SCAN+rVV10, from the harmonic vibrations at Γ and the Born charges, with the response to a field in r²SCAN", "program": "dft", "known_error": "In our tests of r²SCAN on 200 measured infrared and Raman lines of 41 crystals, half of the frequencies were within 1.6% and nine in ten within 7%, soft ones worst, but no intensity was compared with a measurement."}, "notes": ["By symmetry, the optical modes are 5A1g + 5Eg, seen in Raman spectra alone; and 6A2u + 6Eu, seen in infrared spectra alone.", "The lines are at their harmonic, transverse frequencies. Stability away from Γ wasn't calculated. Only some are described one by one, mostly the strongest. Intensities are areas, averaged over directions and for a mole of the formula as it's written. A relative one has the largest as 100. Brackets give the direction of the field that is absorbed. Only the main shares of the kinetic energy are given. A line with no motion named may still stretch bonds.", "The remaining notes are on the crystal's structure and ground state.", "Without spin–orbit coupling, the gap in r²SCAN+rVV10 of a compound of Pb, Bi or Po can be far wider than the real one, as it is in PbTe and Bi₂Te₃.", "With spin–orbit coupling a gap in r²SCAN+rVV10 is usually too narrow, so it needn't be nearer the real one than the gap without."], "caution": "Some of these results are doubtful; see the notes after them.", "structure": {"cell": {"a": 4.359, "c": 24.436}, "sites": [["Bi", "2d", "1/3", "2/3", 0.1523], ["Bi", "2d", "1/3", "2/3", 0.4159], ["Ge", "1a", 0, 0, 0], ["Te", "1b", 0, 0, 0.5], ["Te", "2c", 0, 0, 0.2231], ["Te", "2d", "1/3", "2/3", 0.6549], ["Te", "2d", "1/3", "2/3", 0.9329]], "relaxed_in": "r²SCAN+rVV10", "starting_structure": "a calculated one from the Materials Project"}, "values": {"infrared_active_lines": 12, "strongest_line_cm-1": null}, "ground_state": {"method": "r²SCAN+rVV10", "program": "dft", "energy_above_hull_meV_per_atom": 11, "magnetic_order": "none"}, "notes_on_the_results": {"notes": ["The response to a field didn't converge with the k-points. The DFT code puts the error of ε∞ at 2.9. So the spectrum's numbers are only as calculated, and none but the number of lines counts as a value.", "Of the other modes, the infrared spectrum allows those at 22, 60, 85, 104, 112 and 146 cm⁻¹, and forbids those at 28, 38, 42, 59, 96, 105, 109, 117, 147 and 148 cm⁻¹.", "The Born charges, as means over directions and each element's atoms, are 6.24 for Bi, 6.43 for Ge and −4.48 for Te.", "The lowest frequency is too near zero to tell whether the crystal would distort, since for such a vibration a real one under 20 cm⁻¹ can't be told from an imaginary one.", "The polar mode at 12 cm⁻¹ is so soft that a small error in the forces would move it far.", "Spin–orbit coupling closes the gap in r²SCAN+rVV10, so these values, which leave it out, may be far off."]}, "run_times": {"this_property": ["r²SCAN+rVV10 finite-difference Γ-point phonons with their ground state, 2 runs (12 atoms): 4.7 min (144 k-points) and 17 min (441 k-points) on 16 vCPUs (AMD EPYC).", "r²SCAN DFPT permittivity and Born charges with their ground state (12 atoms, 144 k-points, 432-point k-mesh for the field's response in a reduced basis): 11 min on 16 vCPUs (Intel Xeon).", "r²SCAN DFPT permittivity and Born charges with their ground state (12 atoms, 441 k-points, 1,056-point k-mesh for the field's response in a reduced basis): 15 min on 32 vCPUs (AMD EPYC).", "Together these used 17 vCPU-hours."]}}